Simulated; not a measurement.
{"formula": "BaCaPtSi3", "space_group": "Fmmm", "property": "plasma frequency and Fermi velocity", "method": {"name": "r²SCAN", "program": "The DFT code and BoltzTraP2 26.3.1", "known_error": "In our tests on 28 metals, its plasma frequencies missed the measured ones by 13% in the median and were mostly too high, most of all in the magnets Fe and FeSn, at 1.7 and 2.6 times the measured."}, "notes": ["BoltzTraP2 interpolated the bands from 7406 irreducible k-points. The sums over the Fermi surface are at 300 K, without spin–orbit coupling. The plasma frequency is Drude's, unscreened. All electrons are taken to have one mean free path λ, which isn't calculated. Correlations that make electrons heavier are left out."], "structure": {"cell": {"a": 8.302, "b": 9.493, "c": 14.309}, "sites": [["Ba", "8h", 0, 0.2477, 0], ["Ca", "8f", 0.25, 0.25, 0.25], ["Pt", "8i", 0, 0, 0.1692], ["Si", "8i", 0, 0, 0.3313], ["Si", "16n", 0.2498, 0, 0.0878]], "relaxed_in": "r²SCAN", "starting_structure": "a calculated one from the Open Quantum Materials Database"}, "values": {"plasma_frequency_eV": 2.93, "rms_fermi_velocity_1e5_m_per_s": 4.43, "resistivity_times_mean_free_path_1e-16_ohm_m2": 27.0, "lowest_plasma_frequency_eV": 1.65, "highest_plasma_frequency_eV": 3.41, "resistivity_times_mean_free_path_along_best_axis_1e-16_ohm_m2": 20.4, "resistivity_times_mean_free_path_along_worst_axis_1e-16_ohm_m2": 68.5}, "ground_state": {"method": "r²SCAN", "program": "dft", "energy_above_hull_meV_per_atom": 44, "magnetic_order": "none"}, "notes_on_the_results": {"notes": ["The plasma frequency is 3.41 eV along c, 3.38 along a and 1.65 along b, with a root mean square of 2.93. On their own k-mesh, these sums have 0.39 states per eV and atom at the Fermi level.", "The resistivity times λ is 20.4 × 10⁻¹⁶ Ω m² along c, 21.0 along a and 68.5 along b, with a harmonic mean of 27.0."]}, "run_times": {"this_property": ["r²SCAN single point with band energies, 16 runs (12 atoms, 189 k-points): from 8 s (bands at 58 k-points) to 50 s (bands at 1,481 k-points) on 16 vCPUs (AMD EPYC), summing to 8.3 min.", "BoltzTraP2, band interpolation and Boltzmann transport, 5 runs (12 atoms, 6 bands): from 2 s (58 irreducible k-points) to 61 s (2,533 irreducible k-points) on 4 vCPUs, summing to 75 s.", "BoltzTraP2, band interpolation and Boltzmann transport (12 atoms, 6 bands, 7,406 irreducible k-points): 2.8 min on 32 vCPUs (Intel Xeon).", "Together these used 3.8 vCPU-hours."]}}